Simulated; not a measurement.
{"formula": "YGaO3", "space_group": "Pnma", "property": "pair of antisites", "of": {"defect": "Ga and Y on each other's sites", "charge": 0}, "method": {"name": "r²SCAN supercell, relaxed in a fixed cell", "program": "dft", "known_error": "It wasn't checked against measurement; in seven tests a larger cell changed it by up to 0.34 eV, and may change it by more where the two atoms aren't neighbours or leave their sites."}, "notes": ["Two nearby atoms of unlike elements, from among Ga and Y, were exchanged in a supercell of 80 atoms that repeats every 10.5 Å, and all atoms were relaxed in the fixed cell.", "Only the neutral defect was calculated, though in a crystal with a gap a charged one may cost less.", "The remaining notes are on the crystal's structure and ground state.", "The gap in r²SCAN is typically 20 to 30% too narrow, by our tests."], "structure": {"cell": {"a": 5.536, "b": 7.545, "c": 5.256}, "sites": [["Y", "4c", 0.0671, 0.25, 0.4821], ["Ga", "4a", 0, 0, 0], ["O", "4c", 0.4651, 0.25, 0.6057], ["O", "8d", 0.197, 0.5543, 0.6952]], "relaxed_in": "r²SCAN", "starting_structure": "a calculated one from the Materials Cloud three-dimensional crystals database, as copied in the data set Massive Atomic Diversity"}, "values": {"energy_to_exchange_two_nearby_atoms_eV": 2.64}, "ground_state": {"method": "r²SCAN", "program": "dft", "energy_above_hull_meV_per_atom": 31, "magnetic_order": "none"}, "notes_on_the_results": {"notes": ["The cheapest pair is Ga–Y (3.05 Å), whose exchange takes 2.64 eV.", "The mean distance to the atoms that were nearest to each site goes from 1.99 to 2.17 Å with Y on Ga's site (6 O) and from 2.34 to 2.32 Å with Ga on Y's site (6 O, which end at 1.86 to 3.19 Å). The distances that shorten by 0.4 Å or more, to under 3.6 Å, are 1 Ga–O from 3.40 to 2.98 Å, 1 Ga–O from 3.81 to 3.40 Å, 1 O–O from 3.16 to 2.68 Å and 2 O–O from 4.26 to 3.48 Å. One O atom moves by 0.6 Å.", "The crystal's gap in r²SCAN is 4.81 eV, and the swap leaves no level deep in it, and no free electrons or holes.", "A learned potential (PET-OMat) gave DFT its first guesses, and found no other low minimum by pushing the atoms around this pair, leaving aside any in which it goes back. Also relaxed: Ga–Y (3.18 Å), 0.20 eV higher; Ga–Y (3.33 Å), 0.21 eV higher."]}, "run_times": {"this_property": ["The learned potential PET-OMat, relaxations of a supercell with an antisite pair (80 atoms, 3 defect positions): 57 s on 16 vCPUs (AMD EPYC).", "r²SCAN relaxation in a fixed cell, 4 runs (80 atoms, 8 k-points, 5 steps): 30 to 33 s each on 16 vCPUs, summing to 2.1 min.", "r²SCAN single point, 7 runs (80 atoms): from 33 s (8 k-points, spin-polarised) to 62 s (3×3×3 k-mesh) on 16 vCPUs (AMD EPYC), summing to 4.7 min.", "r²SCAN single point, 2 runs (20 atoms): 7 s (32 k-points) and 13 s (108 k-points) on 4 vCPUs (AMD EPYC).", "Together these used 2.1 vCPU-hours.", "Its runs, timed or not, include those on the perfect crystal."]}}